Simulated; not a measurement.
{"series": "On ScF₃(100) at its sixfold site, SiL₄ hands one L to one Sc atom, and leaves with one of the surface's halogen atoms", "what_changes": "the ligand L", "about": "These values are gathered from the members' own records, and the series may have further members that aren't given here. A pair of members is compared in the methods that have both. The methods disagree on it if two put it in opposite orders, each by more than any stated margin, and it's otherwise too close to tell if one is within that margin. Signs are counted likewise. A percentage is null where the mean size is within the margin. Agreement between methods doesn't show that they're right.", "quantities": [{"quantity": "the barrier from the lowest earlier minimum on the surface to the saddle, in eV", "methods_and_checks": ["A model of a step in thermal atomic layer etching. Materials and reagents are varied systematically, so this pair needn't be a known or workable etch. A star marks what is bound to the surface. Each gas is the one written molecule, though some would condense or form dimers, as those of Al and Ga do strongly. Plane-wave PAW DFT on slabs in the DFT code, with no zero-point terms. A learned potential proposed the structures, r²SCAN+rVV10 converged them, and any other method is a single point on those. This sort missed our check against the temperatures at which chlorosilanes begin to exchange Cl for F on fluoride powders, which tests only an order. Over 14 cases, the path's highest point over the free reagent in r²SCAN+rVV10 put 16 of 22 like pairs (73%) in the measured order, where the mark was 75% and chance gives 50%. No other reagent or sort of surface was tested. Si(CH₃)₄, which doesn't react, lay above SiCl₄ on 5 of the 5 fluorides that have both values, where the mark was 5 of 6. No single step's measured barrier was found. RPBE has no dispersion term, so can put a state that dispersion binds, as it does a large adsorbed molecule, far too high. The methods' agreement is therefore also counted without it. A search with twice the effort and another seed led DFT to a highest saddle or a product over 0.1 eV lower in 8 of 28 repeated cases (by up to 1.19 eV), and to another sort of outcome in 3. On bare oxides alone, it found a lower one in 4 of 7. "], "members": [{"member": "CH₃", "note": "F* + Si(CH₃)₄ → CH₃* + SiF(CH₃)₃. Si goes to a terminal F of the same Sc atom. In r²SCAN+rVV10 this path's own products lie 0.2 eV above the saddle.", "r²SCAN+rVV10": 1.85, "HSE06-D3(BJ)": 1.99, "rev-vdW-DF2": 1.93, "RPBE": 2.4, "ωB97M-V": 1.85}, {"member": "Cl", "note": "F* + SiCl₄ → Cl* + SiFCl₃. Si goes to a terminal F of the same Sc atom.", "r²SCAN+rVV10": 0.3, "HSE06-D3(BJ)": 0.46, "rev-vdW-DF2": 0.45, "RPBE": 0.92, "ωB97M-V": 0.27}], "agreement": {"margin": 0.03, "all methods but RPBE": {"on_each_member's_sign": {"agree": 2, "disagree": 0}, "on_each_pair's_order": {"agree": 1, "disagree": 0}}, "all methods": {"on_each_member's_sign": {"agree": 2, "disagree": 0}, "on_each_pair's_order": {"agree": 1, "disagree": 0}}, "HSE06-D3(BJ) against r²SCAN+rVV10": {"on_each_member's_sign": {"agree": 2, "disagree": 0}, "on_each_pair's_order": {"agree": 1, "disagree": 0}, "mean_difference": 0.15, "mean_absolute_difference_as_percent_of_the_mean_size": 14.0, "mean_absolute_difference_in_changes_between_members_as_percent_of_their_mean_size": 1.3}, "rev-vdW-DF2 against r²SCAN+rVV10": {"on_each_member's_sign": {"agree": 2, "disagree": 0}, "on_each_pair's_order": {"agree": 1, "disagree": 0}, "mean_difference": 0.115, "mean_absolute_difference_as_percent_of_the_mean_size": 10.7, "mean_absolute_difference_in_changes_between_members_as_percent_of_their_mean_size": 4.5}, "ωB97M-V against r²SCAN+rVV10": {"on_each_member's_sign": {"agree": 2, "disagree": 0}, "on_each_pair's_order": {"agree": 1, "disagree": 0}, "mean_difference": -0.015, "mean_absolute_difference_as_percent_of_the_mean_size": 1.4, "mean_absolute_difference_in_changes_between_members_as_percent_of_their_mean_size": 1.9}, "RPBE against r²SCAN+rVV10": {"on_each_member's_sign": {"agree": 2, "disagree": 0}, "on_each_pair's_order": {"agree": 1, "disagree": 0}, "mean_difference": 0.585, "mean_absolute_difference_as_percent_of_the_mean_size": 54.4, "mean_absolute_difference_in_changes_between_members_as_percent_of_their_mean_size": 4.5}}}, {"quantity": "the largest rise on the whole way from the reactants to the products, any desorption included, in eV", "methods_and_checks": ["A model of a step in thermal atomic layer etching. Materials and reagents are varied systematically, so this pair needn't be a known or workable etch. A star marks what is bound to the surface. Each gas is the one written molecule, though some would condense or form dimers, as those of Al and Ga do strongly. Plane-wave PAW DFT on slabs in the DFT code, with no zero-point terms. A learned potential proposed the structures, r²SCAN+rVV10 converged them, and any other method is a single point on those. This sort missed our check against the temperatures at which chlorosilanes begin to exchange Cl for F on fluoride powders, which tests only an order. Over 14 cases, the path's highest point over the free reagent in r²SCAN+rVV10 put 16 of 22 like pairs (73%) in the measured order, where the mark was 75% and chance gives 50%. No other reagent or sort of surface was tested. Si(CH₃)₄, which doesn't react, lay above SiCl₄ on 5 of the 5 fluorides that have both values, where the mark was 5 of 6. No single step's measured barrier was found. RPBE has no dispersion term, so can put a state that dispersion binds, as it does a large adsorbed molecule, far too high. The methods' agreement is therefore also counted without it. A search with twice the effort and another seed led DFT to a highest saddle or a product over 0.1 eV lower in 8 of 28 repeated cases (by up to 1.19 eV), and to another sort of outcome in 3. On bare oxides alone, it found a lower one in 4 of 7. "], "members": [{"member": "CH₃", "note": "F* + Si(CH₃)₄ → CH₃* + SiF(CH₃)₃. Si goes to a terminal F of the same Sc atom. In r²SCAN+rVV10 this path's own products lie 0.2 eV above the saddle. It runs up to products 0.2 eV above their lowest form.", "r²SCAN+rVV10": 2.04, "HSE06-D3(BJ)": 2.19, "rev-vdW-DF2": 1.95, "RPBE": 2.4, "ωB97M-V": 2.01}, {"member": "Cl", "note": "F* + SiCl₄ → Cl* + SiFCl₃. Si goes to a terminal F of the same Sc atom. In r²SCAN+rVV10 it is the leaving molecule's desorption (with any later settling of the surface), after the exchange, from the most strongly bound state that a separate search found, into which no path was calculated. Along the path alone it's 0.66 eV.", "r²SCAN+rVV10": 0.82, "HSE06-D3(BJ)": 0.84, "rev-vdW-DF2": 0.66, "RPBE": 1.17, "ωB97M-V": 0.82}], "agreement": {"margin": 0.03, "all methods but RPBE": {"on_each_member's_sign": {"agree": 2, "disagree": 0}, "on_each_pair's_order": {"agree": 1, "disagree": 0}}, "all methods": {"on_each_member's_sign": {"agree": 2, "disagree": 0}, "on_each_pair's_order": {"agree": 1, "disagree": 0}}, "HSE06-D3(BJ) against r²SCAN+rVV10": {"on_each_member's_sign": {"agree": 2, "disagree": 0}, "on_each_pair's_order": {"agree": 1, "disagree": 0}, "mean_difference": 0.085, "mean_absolute_difference_as_percent_of_the_mean_size": 5.9, "mean_absolute_difference_in_changes_between_members_as_percent_of_their_mean_size": 10.7}, "rev-vdW-DF2 against r²SCAN+rVV10": {"on_each_member's_sign": {"agree": 2, "disagree": 0}, "on_each_pair's_order": {"agree": 1, "disagree": 0}, "mean_difference": -0.125, "mean_absolute_difference_as_percent_of_the_mean_size": 8.7, "mean_absolute_difference_in_changes_between_members_as_percent_of_their_mean_size": 5.7}, "ωB97M-V against r²SCAN+rVV10": {"on_each_member's_sign": {"agree": 2, "disagree": 0}, "on_each_pair's_order": {"agree": 1, "disagree": 0}, "mean_difference": -0.015, "mean_absolute_difference_as_percent_of_the_mean_size": 1.0, "mean_absolute_difference_in_changes_between_members_as_percent_of_their_mean_size": 2.5}, "RPBE against r²SCAN+rVV10": {"on_each_member's_sign": {"agree": 2, "disagree": 0}, "on_each_pair's_order": {"agree": 1, "disagree": 0}, "mean_difference": 0.355, "mean_absolute_difference_as_percent_of_the_mean_size": 24.8, "mean_absolute_difference_in_changes_between_members_as_percent_of_their_mean_size": 0.8}}}, {"quantity": "the saddle's energy from the gas, in eV", "methods_and_checks": ["A model of a step in thermal atomic layer etching. Materials and reagents are varied systematically, so this pair needn't be a known or workable etch. A star marks what is bound to the surface. Each gas is the one written molecule, though some would condense or form dimers, as those of Al and Ga do strongly. Plane-wave PAW DFT on slabs in the DFT code, with no zero-point terms. A learned potential proposed the structures, r²SCAN+rVV10 converged them, and any other method is a single point on those. This sort missed our check against the temperatures at which chlorosilanes begin to exchange Cl for F on fluoride powders, which tests only an order. Over 14 cases, the path's highest point over the free reagent in r²SCAN+rVV10 put 16 of 22 like pairs (73%) in the measured order, where the mark was 75% and chance gives 50%. No other reagent or sort of surface was tested. Si(CH₃)₄, which doesn't react, lay above SiCl₄ on 5 of the 5 fluorides that have both values, where the mark was 5 of 6. No single step's measured barrier was found. RPBE has no dispersion term, so can put a state that dispersion binds, as it does a large adsorbed molecule, far too high. The methods' agreement is therefore also counted without it. A search with twice the effort and another seed led DFT to a highest saddle or a product over 0.1 eV lower in 8 of 28 repeated cases (by up to 1.19 eV), and to another sort of outcome in 3. On bare oxides alone, it found a lower one in 4 of 7. "], "members": [{"member": "CH₃", "note": "F* + Si(CH₃)₄ → CH₃* + SiF(CH₃)₃. Si goes to a terminal F of the same Sc atom. In r²SCAN+rVV10 this path's own products lie 0.2 eV above the saddle.", "r²SCAN+rVV10": 0.99, "HSE06-D3(BJ)": 1.11, "rev-vdW-DF2": 1.22, "RPBE": 2.3, "ωB97M-V": 0.99}, {"member": "Cl", "note": "F* + SiCl₄ → Cl* + SiFCl₃. Si goes to a terminal F of the same Sc atom.", "r²SCAN+rVV10": -0.37, "HSE06-D3(BJ)": -0.23, "rev-vdW-DF2": -0.06, "RPBE": 1.17, "ωB97M-V": -0.4}], "agreement": {"margin": 0.03, "all methods but RPBE": {"on_each_member's_sign": {"agree": 2, "disagree": 0}, "on_each_pair's_order": {"agree": 1, "disagree": 0}}, "all methods": {"on_each_member's_sign": {"agree": 1, "disagree": 1}, "on_each_pair's_order": {"agree": 1, "disagree": 0}}, "HSE06-D3(BJ) against r²SCAN+rVV10": {"on_each_member's_sign": {"agree": 2, "disagree": 0}, "on_each_pair's_order": {"agree": 1, "disagree": 0}, "mean_difference": 0.13, "mean_absolute_difference_as_percent_of_the_mean_size": 19.1, "mean_absolute_difference_in_changes_between_members_as_percent_of_their_mean_size": 1.5}, "rev-vdW-DF2 against r²SCAN+rVV10": {"on_each_member's_sign": {"agree": 2, "disagree": 0}, "on_each_pair's_order": {"agree": 1, "disagree": 0}, "mean_difference": 0.27, "mean_absolute_difference_as_percent_of_the_mean_size": 39.7, "mean_absolute_difference_in_changes_between_members_as_percent_of_their_mean_size": 5.9}, "ωB97M-V against r²SCAN+rVV10": {"on_each_member's_sign": {"agree": 2, "disagree": 0}, "on_each_pair's_order": {"agree": 1, "disagree": 0}, "mean_difference": -0.015, "mean_absolute_difference_as_percent_of_the_mean_size": 2.2, "mean_absolute_difference_in_changes_between_members_as_percent_of_their_mean_size": 2.2}, "RPBE against r²SCAN+rVV10": {"on_each_member's_sign": {"agree": 1, "disagree": 1}, "on_each_pair's_order": {"agree": 1, "disagree": 0}, "mean_difference": 1.42, "mean_absolute_difference_as_percent_of_the_mean_size": 209.6, "mean_absolute_difference_in_changes_between_members_as_percent_of_their_mean_size": 16.9}}}, {"quantity": "the adsorption energy, in eV", "methods_and_checks": ["A model of a step in thermal atomic layer etching. Materials and reagents are varied systematically, so this pair needn't be a known or workable etch. A star marks what is bound to the surface. Each gas is the one written molecule, though some would condense or form dimers, as those of Al and Ga do strongly. Plane-wave PAW DFT on slabs in the DFT code, with no zero-point terms. A learned potential proposed the structures, r²SCAN+rVV10 converged them, and any other method is a single point on those. This sort missed our check against the temperatures at which chlorosilanes begin to exchange Cl for F on fluoride powders, which tests only an order. Over 14 cases, the path's highest point over the free reagent in r²SCAN+rVV10 put 16 of 22 like pairs (73%) in the measured order, where the mark was 75% and chance gives 50%. No other reagent or sort of surface was tested. Si(CH₃)₄, which doesn't react, lay above SiCl₄ on 5 of the 5 fluorides that have both values, where the mark was 5 of 6. No single step's measured barrier was found. RPBE has no dispersion term, so can put a state that dispersion binds, as it does a large adsorbed molecule, far too high. The methods' agreement is therefore also counted without it. A search with twice the effort and another seed led DFT to a highest saddle or a product over 0.1 eV lower in 8 of 28 repeated cases (by up to 1.19 eV), and to another sort of outcome in 3. On bare oxides alone, it found a lower one in 4 of 7. "], "members": [{"member": "CH₃", "note": "F* + Si(CH₃)₄ → CH₃* + SiF(CH₃)₃.", "r²SCAN+rVV10": -0.87, "HSE06-D3(BJ)": -0.89, "rev-vdW-DF2": -0.71, "RPBE": -0.09, "ωB97M-V": -0.86}, {"member": "Cl", "note": "F* + SiCl₄ → Cl* + SiFCl₃.", "r²SCAN+rVV10": -0.67, "HSE06-D3(BJ)": -0.68, "rev-vdW-DF2": -0.51, "RPBE": 0.25, "ωB97M-V": -0.67}], "agreement": {"margin": 0.03, "all methods but RPBE": {"on_each_member's_sign": {"agree": 2, "disagree": 0}, "on_each_pair's_order": {"agree": 1, "disagree": 0}}, "all methods": {"on_each_member's_sign": {"agree": 1, "disagree": 1}, "on_each_pair's_order": {"agree": 1, "disagree": 0}}, "HSE06-D3(BJ) against r²SCAN+rVV10": {"on_each_member's_sign": {"agree": 2, "disagree": 0}, "on_each_pair's_order": {"agree": 1, "disagree": 0}, "mean_difference": -0.015, "mean_absolute_difference_as_percent_of_the_mean_size": 1.9, "mean_absolute_difference_in_changes_between_members_as_percent_of_their_mean_size": 5.0}, "rev-vdW-DF2 against r²SCAN+rVV10": {"on_each_member's_sign": {"agree": 2, "disagree": 0}, "on_each_pair's_order": {"agree": 1, "disagree": 0}, "mean_difference": 0.16, "mean_absolute_difference_as_percent_of_the_mean_size": 20.8, "mean_absolute_difference_in_changes_between_members_as_percent_of_their_mean_size": 0.0}, "ωB97M-V against r²SCAN+rVV10": {"on_each_member's_sign": {"agree": 2, "disagree": 0}, "on_each_pair's_order": {"agree": 1, "disagree": 0}, "mean_difference": 0.005, "mean_absolute_difference_as_percent_of_the_mean_size": 0.6, "mean_absolute_difference_in_changes_between_members_as_percent_of_their_mean_size": 5.0}, "RPBE against r²SCAN+rVV10": {"on_each_member's_sign": {"agree": 1, "disagree": 1}, "on_each_pair's_order": {"agree": 1, "disagree": 0}, "mean_difference": 0.85, "mean_absolute_difference_as_percent_of_the_mean_size": 110.4, "mean_absolute_difference_in_changes_between_members_as_percent_of_their_mean_size": 70.0}}}, {"quantity": "the reaction energy, in eV", "methods_and_checks": ["A model of a step in thermal atomic layer etching. Materials and reagents are varied systematically, so this pair needn't be a known or workable etch. A star marks what is bound to the surface. Each gas is the one written molecule, though some would condense or form dimers, as those of Al and Ga do strongly. Plane-wave PAW DFT on slabs in the DFT code, with no zero-point terms. A learned potential proposed the structures, r²SCAN+rVV10 converged them, and any other method is a single point on those. This sort missed our check against the temperatures at which chlorosilanes begin to exchange Cl for F on fluoride powders, which tests only an order. Over 14 cases, the path's highest point over the free reagent in r²SCAN+rVV10 put 16 of 22 like pairs (73%) in the measured order, where the mark was 75% and chance gives 50%. No other reagent or sort of surface was tested. Si(CH₃)₄, which doesn't react, lay above SiCl₄ on 5 of the 5 fluorides that have both values, where the mark was 5 of 6. No single step's measured barrier was found. RPBE has no dispersion term, so can put a state that dispersion binds, as it does a large adsorbed molecule, far too high. The methods' agreement is therefore also counted without it. A search with twice the effort and another seed led DFT to a highest saddle or a product over 0.1 eV lower in 8 of 28 repeated cases (by up to 1.19 eV), and to another sort of outcome in 3. On bare oxides alone, it found a lower one in 4 of 7. "], "members": [{"member": "CH₃", "note": "F* + Si(CH₃)₄ → CH₃* + SiF(CH₃)₃. The surface after is in the lowest form that was found with the ligand on that atom, and not the path's own.", "r²SCAN+rVV10": 1.01, "rev-vdW-DF2": 1.04, "RPBE": 1.04, "HSE06-D3(BJ)": 0.99, "ωB97M-V": 0.97}, {"member": "Cl", "note": "F* + SiCl₄ → Cl* + SiFCl₃.", "r²SCAN+rVV10": -0.5, "HSE06-D3(BJ)": -0.39, "rev-vdW-DF2": -0.35, "RPBE": -0.14, "ωB97M-V": -0.54}], "agreement": {"margin": 0.03, "all methods but RPBE": {"on_each_member's_sign": {"agree": 2, "disagree": 0}, "on_each_pair's_order": {"agree": 1, "disagree": 0}}, "all methods": {"on_each_member's_sign": {"agree": 2, "disagree": 0}, "on_each_pair's_order": {"agree": 1, "disagree": 0}}, "rev-vdW-DF2 against r²SCAN+rVV10": {"on_each_member's_sign": {"agree": 2, "disagree": 0}, "on_each_pair's_order": {"agree": 1, "disagree": 0}, "mean_difference": 0.09, "mean_absolute_difference_as_percent_of_the_mean_size": 11.9, "mean_absolute_difference_in_changes_between_members_as_percent_of_their_mean_size": 7.9}, "HSE06-D3(BJ) against r²SCAN+rVV10": {"on_each_member's_sign": {"agree": 2, "disagree": 0}, "on_each_pair's_order": {"agree": 1, "disagree": 0}, "mean_difference": 0.045, "mean_absolute_difference_as_percent_of_the_mean_size": 8.6, "mean_absolute_difference_in_changes_between_members_as_percent_of_their_mean_size": 8.6}, "ωB97M-V against r²SCAN+rVV10": {"on_each_member's_sign": {"agree": 2, "disagree": 0}, "on_each_pair's_order": {"agree": 1, "disagree": 0}, "mean_difference": -0.04, "mean_absolute_difference_as_percent_of_the_mean_size": 5.3, "mean_absolute_difference_in_changes_between_members_as_percent_of_their_mean_size": 0.0}, "RPBE against r²SCAN+rVV10": {"on_each_member's_sign": {"agree": 2, "disagree": 0}, "on_each_pair's_order": {"agree": 1, "disagree": 0}, "mean_difference": 0.195, "mean_absolute_difference_as_percent_of_the_mean_size": 25.8, "mean_absolute_difference_in_changes_between_members_as_percent_of_their_mean_size": 21.9}}}]}